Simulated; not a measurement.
{"formula": "RhPSe", "space_group": "P2_13", "property": "point defect", "of": {"defect": "Cl on Se's site"}, "method": {"name": "DD-RSH-CAM supercell at one k-point, with the atoms held where r²SCAN left them after a search in PBEsol, and corrected for its size", "program": "VASP 6.6.1, with our DFT code for the band gap and the permittivities, our DFT code for the step to the valence-band top, and pydefect 0.10.1 for the correction", "known_error": "Seventeen donors' levels were 0.19 eV from measured ones on average, but the six deeper than 0.1 eV were 0.4 off and the worst 1.7. Any check of this hybrid's levels against measurement, here or in the notes, used r²SCAN's step from the supercell's highest filled level to the valence-band top. None was repeated with the hybrid's own step, which is used here. That step is calculated in our DFT code, and is taken to be the same in VASP."}, "notes": ["Charges from +1 to −1 were calculated, in a supercell of 48 atoms whose images lie 10.1 Å apart. There, at one mean-value k-point, away from Γ, VASP relaxed eleven defect structures with PBEsol, and then, with r²SCAN, the best at each charge that the defect held. A relaxation stops, often at its first step in the second functional, once it is predicted to gain under 4 meV more in the first or 8 meV in the second, and that gain is counted. One that runs out of steps may have up to 50 meV left. The size correction (after Kumagai and Oba) uses a static permittivity of 20.", "Only the nearest neighbours are listed, so longer bonds may be left out.", "The remaining notes are on the crystal's structure and ground state.", "A real form can lie above another if it is made at high pressure or temperature. DFT can also misrank two forms, as r²SCAN puts rutile above anatase, and hcp Co above bcc.", "The gap in r²SCAN is typically 20 to 30% too narrow, by our tests."], "caution": "Some of these results are doubtful; see the notes after them.", "values": {"host_band_gap_eV": 1.65, "stable_charges": [1, 0], "further_charges_may_be_stable": true, "transition_levels": [{"charges": "+1/0", "above_valence_band_eV": null, "below_conduction_band_eV": null}]}, "structure": {"cell": {"a": 5.826}, "sites": [["Rh", "4a", 0.0138, 0.0138, 0.0138], ["P", "4a", 0.6135, 0.6135, 0.6135], ["Se", "4a", 0.3847, 0.3847, 0.3847]], "relaxed_in": "r²SCAN", "starting_structure": "a calculated one from the Materials Project"}, "ground_state": {"method": "r²SCAN", "program": "our DFT code", "energy_above_hull_meV_per_atom": 20, "magnetic_order": "none"}, "notes_on_the_results": {"notes": ["VASP then ran DD-RSH-CAM on two of the defect's structures and on the perfect cell, with the atoms held. Those are the states that were stable in r²SCAN or might become so, and the hybrid hasn't tested any other charge. The valence-band top is the perfect cell's highest level, moved by DD-RSH-CAM's own step from its k-point to the true top, and the gap of 1.7 eV is DD-RSH-CAM's by our DFT code. The step from the perfect cell's highest filled level to the valence-band top is 0.37 eV, by two DD-RSH-CAM runs in our DFT code on r²SCAN's structures: the perfect supercell at its one k-point, and the crystal's own cell on a k-mesh. Having only one k-point shifts that level, usually downwards through the exact exchange, and counting the step from it cancels that error. DD-RSH-CAM's share of exact exchange falls from 100% at short range to 6% at long range, which is the inverse of the crystal's electronic permittivity, and is half way between at 0.3 Å. Where a band edge is made of d levels whose shell isn't full, DD-RSH-CAM's gap can be far too wide: by 1 to 3 eV in the monoxides from MnO to NiO (Liu et al., 2020, J. Phys.: Condens. Matter 32, 015502). In our tests it is 0.7 eV too wide in TiO₂, whose shell is empty, and in LiCoO₂, whose cobalt has no moment, it is 6.5 eV where HSE06 gives 4.2.", "A carrier is widely spread in the hybrid. In so small a cell its exchange with itself and the size correction then make its level too deep, so that isn't settled.", "As the Fermi level rises through the gap, the defect's charge goes from +1 to 0. (+1/0) isn't settled, and came out 1.33 eV above the valence-band top and 0.33 eV below the conduction-band bottom. No negative state was found to be stable in the gap.", "Counting from the valence-band top, the study from r²SCAN's energies, in HSE06's gap of 1.8 eV, has (+1/0) at 1.65 eV. That puts (+1/0) 0.20 eV below HSE06's conduction-band bottom.", "At a charge of +1, it has 1 P at 2.40 Å and 3 Rh at 2.53 Å, where Se had 1 P at 2.31 Å and 3 Rh at 2.51 Å. At a charge of 0, with one unpaired electron and 42% of the atoms' spin on one P and three Rh, it has 3 Rh at 2.51 Å and 1 P at 2.55 Å, where Se had 1 P at 2.31 Å and 3 Rh at 2.51 Å.", "At a charge of 0 a carrier has a wide orbital, which in so small a cell gains up to 0.12 eV too much by exchange with itself, so it may be bound that much less.", "This method has missed carriers that trap themselves on low-spin Co in its oxides, so it may miss one on Rh here, and a level near a band edge may in truth be deeper. At a charge of −1 the extra electrons spread widely from each of the search's usual starting structures that settled in PBEsol, whose conduction band lies too low. So four distorted starting structures were relaxed again at a k-point where that band lies 0.13 eV higher. None gave a settled structure with those electrons localised in the gap. A DX centre isn't ruled out.", "The remaining notes are on the crystal's structure and ground state.", "The crystal lies 20 meV per atom above another structure of this formula, one from Alexandria in space group Pca2_1."]}, "run_times": {"this_property": ["Our DFT code, r²SCAN DFPT permittivity and Born charges with their ground state (12 atoms, 5×5×5 k-mesh, further k-points of its own for the field's response): 21 s on 16 vCPUs (AMD EPYC).", "Our DFT code, RPA@r²SCAN dielectric matrix at one q-point with its ground state (12 atoms, 4 k-points, 825 empty bands, 150 eV screening cutoff): 12 s on 16 vCPUs (AMD EPYC).", "Our DFT code, DD-RSH-CAM single point (12 atoms, 5×5×5 k-mesh): 77 s on 16 vCPUs (AMD EPYC).", "Our DFT code, DD-RSH-CAM's screened stand-in single point with band energies (12 atoms, 5×5×5 k-mesh, bands at 3 k-points): 2.2 min on 16 vCPUs (AMD EPYC).", "Our DFT code, r²SCAN single point (12 atoms, 54 k-points): 7 s on 4 vCPUs (AMD EPYC).", "Our DFT code, HSE06 single point with band energies (12 atoms, 5×5×5 k-mesh, bands at 3 k-points): 1.7 min on 16 vCPUs (AMD EPYC).", "Our DFT code, r²SCAN single point with band energies (12 atoms, 5×5×5 k-mesh, bands at 4 k-points): 11 s on 4 vCPUs (AMD EPYC).", "Our DFT code, r²SCAN DFPT Γ-point phonons, permittivity and Born charges with their ground state (12 atoms, 5×5×5 k-mesh, further k-points of its own for the field's response): 39 s on 16 vCPUs (AMD EPYC).", "pydefect, finite-size charge corrections, 11 runs: 2 s each on 4 vCPUs, summing to 22 s.", "Our DFT code, DD-RSH-CAM single point of the perfect supercell for the step to the valence-band top (48 atoms, 1 k-point): 36 s on 16 vCPUs (Intel Xeon).", "Our DFT code, DD-RSH-CAM single point with band edges for the step to the valence-band top (12 atoms, 125 k-points): 72 s on 16 vCPUs (Intel Xeon).", "Its runs, timed or not, include those on the perfect crystal, and the semilocal search for the defect's structures."]}}